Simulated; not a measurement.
{"formula": "WRu3", "space_group": "P6_3/mmc", "property": "phonon-limited electrical resistivity", "method": {"name": "Harmonic phonons and their coupling to the electrons by linear response in PBEsol, with spin–orbit coupling, and then the Boltzmann equation, whose result our own script scales to the converged plasma energy", "program": "dft", "known_error": "In our tests on 16 heavy metals it gave 0.6 to 1.3 times the measured resistivities, and typically 0.85 times."}, "notes": ["Its metals are perfectly ordered here, and a real alloy of them may not be. The resistivity is the ordered model's. Scattering by disorder is left out, and can far outweigh the phonons', so the disordered alloy's may be many times higher.", "The mesh of phonons stands for a supercell 13 Å wide. The electrons' smearing of 0.4 eV, with which the phonons were calculated, can hide a weak charge-density wave. For the sums over the Fermi surface, the phonons and their coupling were interpolated onto a much denser mesh.", "The resistivity that is given without an axis is the inverse of the conductivity's mean over directions, the mean free path is a mean too, and the plasma energy a root mean square.", "In our tests on 19 superconductors, which were without spin–orbit coupling, λ in PBEsol missed the value inferred from experiment by a factor of 1.4 on average.", "It's in PBEsol since the DFT code's linear response in r²SCAN doesn't take spin–orbit coupling."], "caution": "Some of these results are doubtful; see the notes after them.", "structure": {"cell": {"a": 5.468, "c": 4.338}, "sites": [["W", "2c", "1/3", "2/3", 0.25], ["Ru", "6h", 0.8333, 0.6666, 0.25]], "relaxed_in": "r²SCAN", "starting_structure": "a calculated one from the Materials Project"}, "values": {"resistivity_300K_microohm_cm": 26, "resistivity_by_axis_300K_microohm_cm": {"a": 34, "c": 17}, "resistivity_rise_300K_percent_per_K": 0.37, "resistivity_77K_microohm_cm": 3.5, "resistivity_of_8nm_wire_along_best_of_three_axes_300K_microohm_cm": 22, "current_weighted_mean_free_path_300K_nm": 3.6, "drude_lifetime_300K_fs": 6.4, "electronic_thermal_conductivity_by_wiedemann_franz_300K_W_per_m_K": 28, "plasma_energy_eV": 5.4, "plasma_energy_by_axis_eV": {"a": 4.7, "c": 6.7}, "root_mean_square_fermi_speed_1e6_m_per_s": 0.38, "states_of_both_spins_at_fermi_level_per_eV_per_atom": 1.1, "electron_phonon_coupling_lambda": 0.71, "transport_electron_phonon_coupling": 0.71, "phonon_energy_below_which_half_of_the_transport_coupling_lies_meV": 20, "phonon_energy_below_which_half_of_the_resistivity_at_77K_lies_meV": 17}, "ground_state": {"method": "r²SCAN", "program": "dft", "energy_above_hull_meV_per_atom": 0, "magnetic_order": "none"}, "notes_on_the_results": {"notes": ["The values aren't for the structure given, but for the one to which it relaxes again in PBEsol without spin–orbit coupling, where its volume is 1.2% smaller.", "The density of states is averaged over much less than 0.1 eV, and a mean over that range differs from it.", "In μΩ cm, the resistivity is 1207 times the transport coupling, λ_tr, over the square of the plasma energy in eV, times 0.95 for how fully 300 K excites the phonons, and times 0.94 for the rest: the current favours the states that scatter least, and the bands change within kT of the Fermi level. The rise with temperature and the value at 77 K are by Ziman's formula, which at 77 K lay 10 to 80% above the full Boltzmann equation in our tests.", "The wire is a square one along c, the best of three directions at right angles, whose walls scatter every electron diffusely. Wires in other directions may differ: in our two tests on cubic metals, they gave up to 7% more in NiAl, and about twice as much in ReO₃.", "The mean free path isn't scaled to the converged plasma energy, and its convergence with the mesh for the Fermi surface wasn't checked. With an eighth of the points on the mesh for the Fermi surface, the resistivity comes out within 1%, and changes by up to 2% along single directions, and the wire's differs by 5%. The full mesh's density of states is within 3% of the converged one. The phonons' own mesh wasn't refined. The phonons were calculated directly at none of the wavevectors that would double the primitive cell, so an instability there could be missed."]}, "run_times": {"this_property": ["PBEsol single point, 2 runs (8 atoms): 3 s (150 k-points) and 8 s (972 k-points) on 4 vCPUs (Intel Xeon 6975P-C).", "PBEsol relaxation (8 atoms, 441 k-points, 7 steps): 13 s on 4 vCPUs (Intel Xeon Platinum 8488C).", "PBEsol+SOC DFPT electron–phonon coupling with its ground state, Boltzmann resistivity and Eliashberg equations (8 atoms, 9×9×9 k-mesh, 3×3×3 q-mesh, 20×20×20 fine k- and q-mesh): 10 h on 60 vCPUs (AMD EPYC).", "Together these used 613 vCPU-hours."]}}